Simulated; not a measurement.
{"material": "amorphous SiO₂/largely crystalline HfO₂ with an oxide layer of Tl, at 3.6×10¹⁴ cations/cm²", "family": "thinner and thicker dipole layers between amorphous silica and largely crystalline hafnia", "design": {"dopant": "Tl", "codopant": null, "share": 50, "cations": 4}, "added_cations_1e14_per_cm2": {"Tl": 3.63}, "method": "Learned potentials made this structure. NEP89 quenched the two films, and PET-MAD relaxed them, and then, with every mass set to 25 u, melted the middle of the stack at 5000 K, held it at 3200 K for 4.5 ps, cooled it to 1400 K in 9 ps and then to 100 K, and relaxed it. r²SCAN at 500 eV (PAW, Γ point, dipole correction) then relaxed it for up to 12 steps, towards 0.12 eV/Å. Atoms tagged 0 stayed where the potentials put them, and those tagged 2 moved as one body. The undoped stacks' and crystalline oxides' values were calculated beforehand in the DFT code, with the same PAW files. A threshold shift is the vacuum step of a blank, which is the same stack with a layer of HfO₂, less this stack's. The blank's layer has as many cations as this one. What HSE06 adds to the blank is taken from a blank with eight. No cell was tested for whether bonds still join the silica to the hafnia.", "check_against_measurements": "At this dose the method failed its check. With La, Al and Y, mean shifts from the blank were 0.165 V off, where predicting no shift gives 0.166, though the three came out in the measured order. From the stack with no layer, which wasn't the check's zero, they were 0.05 V off. The measured values were interpolated or scaled from other doses, and the other elements and quantities are unchecked at this one. No measured shift was compared for Tl.", "limits": "There is no silicon channel, gate metal or fixed charge, and the layer was put at the interface by hand. The potentials have no explicit long-range electrostatics. PET-MAD's energies favour large dipoles more than r²SCAN's do, so it probably exaggerates differences between layers. The slab's free faces can set its gap. The melt's height is fixed by an assumed volume for each oxide, which the added thickness mostly repeats.", "note": "This is one small glass. Its step scatters from glass to glass by 0.6 to 1.2 V, depending on the layer, so only the mean of many is a prediction. A state's shares are as the DFT code divides it among the atoms, and another division would give other shares.", "zero_of_the_shifts": "The blank only adds HfO₂ to HfO₂, which should shift nothing, yet its vacuum step lies 0.21 ± 0.05 V from that of the stack with no layer, for an unknown cause. So the zero of these shifts is unsure by about that much, and those from the blank were mostly more negative than the measured ones.", "threshold_shift_of_all_cells_V": {"mean": -0.675, "standard_error": 0.078, "cells": 127, "mean_from_the_stack_with_no_layer": -0.463}, "r2SCAN": {"vacuum_step_hafnia_less_silica_eV": -1.412, "slab_gap_eV": 3.763, "highest_filled_state_shares": {"Si": 0.03, "O": 0.6, "Hf": 0.01, "Tl": 0.36}, "lowest_empty_state_shares": {"Si": 0.01, "O": 0.38, "Hf": 0.61, "Tl": 0.01}, "threshold_shift_V": -0.28, "largest_force_left_eV_per_angstrom": 0.082, "dopants": {"Tl": {"effective_coordination_number": 4.41, "oxygen_bond_angstrom": 2.752, "share_of_its_oxygens_on_Si": 0.56, "share_of_its_oxygens_on_Hf": 0.56}}, "Si_O_Si_bridges": 44, "oxygens_on_one_Si": 9, "O_O_bonds": 0}, "structure_from_the_learned_potentials": {"cell_angstrom": [10.5, 10.5, 28.0], "elements": "Si Si O O O Si O Si Si O O Si O O Si O O O O O O Si O O Si Si Si Si O O O Si O O O O Si O Si O O O O O Si O O O Si O O Si O Si O O Si O O O Si O Si O O O O O Si O Si O Hf O Hf O O O O O O O O O Hf Hf Hf Hf O O O O O O O Hf Hf Hf O O O O O Hf Hf O O O O Hf O Hf O O O Hf O Hf Hf O Hf O O Hf O O O O Hf Hf Hf O Hf O O O O O Hf O Hf O O O Tl O O Tl Tl Tl", "tags": "110100111011100001001011010000100110001000000011011111000101111100111011111111111121212121222112112221222221222212122122121212212121112121111222111111", "positions_angstrom": [[9.055, 6.205, 12.213], [5.759, 7.548, 9.6], [6.332, 1.3, 5.263], [2.078, 2.328, 14.044], [5.314, 8.679, 8.47], [4.929, 1.329, 6.117], [3.569, 1.871, 11.992], [7.905, 3.956, 10.668], [0.393, 10.487, 11.701], [9.841, 3.925, 6.99], [6.543, 4.531, 11.465], [8.294, 1.202, 12.211], [1.349, 3.199, 11.54], [1.359, 10.039, 5.51], [8.41, 9.022, 7.457], [3.289, 8.158, 5.69], [5.456, 6.79, 6.486], [9.092, 4.914, 11.197], [3.045, 9.826, 7.703], [9.927, 9.384, 7.028], [4.453, 6.625, 10.084], [8.284, 3.799, 7.452], [2.956, 2.458, 9.592], [9.904, 1.075, 12.417], [10.483, 0.13, 6.155], [1.289, 8.995, 14.335], [7.74, 1.018, 6.037], [6.879, 6.454, 7.181], [4.402, 2.863, 6.197], [0.426, 1.409, 7.025], [9.983, 9.555, 10.776], [3.821, 6.833, 6.469], [3.861, 0.31, 5.426], [4.147, 2.769, 17.011], [5.203, 6.046, 13.5], [8.003, 7.577, 6.852], [0.567, 2.962, 7.416], [3.082, 6.84, 7.947], [1.728, 3.478, 9.998], [7.867, 2.301, 7.024], [8.279, 9.181, 9.049], [9.19, 0.723, 5.284], [6.716, 6.516, 8.8], [3.444, 5.372, 5.842], [4.472, 10.071, 8.476], [1.948, 3.514, 6.842], [8.014, 2.414, 11.18], [4.146, 0.088, 10.008], [2.856, 9.693, 6.072], [7.804, 5.932, 13.258], [6.401, 3.815, 14.089], [3.437, 5.778, 9.118], [6.524, 8.322, 10.768], [6.444, 2.251, 14.597], [8.104, 3.951, 9.044], [0.556, 2.949, 9.034], [3.469, 4.04, 6.792], [10.428, 6.308, 12.998], [7.447, 10.14, 6.819], [0.914, 7.707, 17.028], [6.425, 5.084, 13.033], [1.626, 0.512, 10.78], [2.523, 2.995, 12.672], [2.163, 5.07, 9.872], [3.98, 4.497, 8.297], [5.157, 0.792, 7.65], [3.062, 4.504, 12.87], [7.734, 10.275, 11.614], [3.085, 1.188, 10.593], [7.414, 4.981, 6.756], [8.35, 8.982, 10.682], [8.771, 7.525, 11.317], [7.72, 6.718, 18.5], [8.342, 10.289, 17.412], [7.625, 1.164, 18.556], [7.682, 4.843, 17.976], [1.174, 9.648, 12.851], [0.489, 4.823, 17.686], [9.526, 7.61, 18.987], [2.219, 7.649, 14.109], [6.028, 2.74, 18.987], [9.456, 2.134, 18.965], [2.476, 9.52, 22.728], [8.122, 7.493, 16.74], [2.473, 2.836, 21.203], [3.136, 1.44, 15.492], [5.973, 8.085, 21.209], [0.886, 6.515, 18.621], [4.224, 6.682, 20.723], [2.159, 10.019, 15.299], [9.475, 9.517, 22.733], [7.723, 9.204, 20.916], [2.473, 1.46, 22.675], [3.866, 7.967, 16.928], [2.7, 5.476, 18.728], [4.226, 0.171, 22.3], [2.399, 9.284, 17.423], [6.099, 3.848, 17.338], [2.474, 6.711, 22.678], [0.724, 9.204, 20.913], [0.727, 6.683, 20.722], [3.907, 0.164, 16.902], [0.724, 3.954, 20.91], [5.974, 2.837, 21.203], [7.725, 0.17, 22.301], [2.472, 4.269, 22.729], [7.722, 6.684, 20.722], [2.742, 4.966, 15.682], [4.223, 1.433, 20.719], [7.724, 5.42, 22.302], [0.726, 1.432, 20.717], [9.474, 2.836, 21.203], [1.577, 2.137, 16.78], [5.975, 4.265, 22.732], [5.9, 0.206, 18.715], [4.224, 5.42, 22.304], [7.725, 1.432, 20.718], [9.635, 8.826, 16.827], [0.725, 5.42, 22.301], [9.474, 6.707, 22.676], [0.841, 1.393, 18.577], [4.224, 3.954, 20.915], [6.02, 7.656, 19.042], [9.474, 8.086, 21.207], [2.444, 7.966, 19.104], [4.227, 9.207, 20.912], [9.474, 1.456, 22.671], [5.066, 5.48, 17.347], [2.475, 8.087, 21.206], [4.223, 1.286, 18.589], [0.725, 0.171, 22.299], [4.969, 1.584, 14.583], [4.209, 6.84, 18.497], [0.466, 10.171, 17.662], [5.973, 9.514, 22.737], [2.548, 0.16, 18.958], [9.475, 4.267, 22.73], [2.459, 2.721, 19.11], [3.303, 5.958, 14.15], [6.953, 2.369, 16.176], [2.327, 4.014, 17.381], [5.975, 1.454, 22.67], [7.725, 3.954, 20.913], [5.971, 6.706, 22.678], [9.789, 5.209, 15.252], [7.482, 1.44, 13.617], [10.287, 8.904, 14.951], [5.974, 9.256, 16.165], [5.381, 9.553, 12.585], [1.296, 7.368, 11.286]]}, "structure_after_r2SCAN": {"cell_angstrom": [10.5, 10.5, 28.0], "elements": "Si Si O O O Si O Si Si O O Si O O Si O O O O O O Si O O Si Si Si Si O O O Si O O O O Si O Si O O O O O Si O O O Si O O Si O Si O O Si O O O Si O Si O O O O O Si O Si O Hf O Hf O O O O O O O O O Hf Hf Hf Hf O O O O O O O Hf Hf Hf O O O O O Hf Hf O O O O Hf O Hf O O O Hf O Hf Hf O Hf O O Hf O O O O Hf Hf Hf O Hf O O O O O Hf O Hf O O O Tl O O Tl Tl Tl", "tags": "110100111011100001001011010000100110001000000011011111000101111100111011111111111121212121222112112221222221222212122122121212212121112121111222111111", "positions_angstrom": [[9.302, 6.137, 12.082], [5.769, 7.548, 9.599], [6.332, 1.3, 5.263], [2.39, 2.321, 14.07], [5.314, 8.679, 8.47], [4.929, 1.329, 6.117], [3.658, 1.781, 11.932], [8.105, 3.858, 10.657], [0.556, 10.35, 11.634], [9.841, 3.925, 6.99], [6.804, 4.406, 11.536], [8.515, 1.104, 12.104], [1.465, 3.153, 11.573], [1.359, 10.039, 5.51], [8.41, 9.022, 7.457], [3.289, 8.158, 5.69], [5.456, 6.79, 6.486], [9.342, 4.774, 11.157], [3.045, 9.826, 7.703], [9.927, 9.384, 7.028], [4.475, 6.604, 10.08], [8.284, 3.799, 7.452], [2.974, 2.445, 9.559], [10.109, 0.958, 12.339], [10.483, 0.13, 6.155], [1.732, 8.935, 14.215], [7.74, 1.018, 6.037], [6.879, 6.454, 7.181], [4.402, 2.863, 6.197], [0.426, 1.409, 7.025], [10.096, 9.355, 10.82], [3.821, 6.833, 6.469], [3.861, 0.31, 5.426], [4.763, 2.695, 16.929], [5.565, 6.002, 13.46], [8.003, 7.577, 6.852], [0.567, 2.962, 7.416], [3.082, 6.84, 7.947], [1.746, 3.449, 10.004], [7.867, 2.301, 7.024], [8.279, 9.181, 9.049], [9.19, 0.723, 5.284], [6.716, 6.516, 8.8], [3.444, 5.372, 5.842], [4.472, 10.071, 8.476], [1.948, 3.514, 6.842], [8.243, 2.286, 11.042], [4.207, 0.064, 10.004], [2.856, 9.693, 6.072], [8.175, 5.827, 13.254], [6.768, 3.799, 14.192], [3.441, 5.772, 9.117], [6.555, 8.297, 10.772], [6.828, 2.191, 14.545], [8.104, 3.951, 9.044], [0.556, 2.949, 9.034], [3.469, 4.04, 6.792], [10.706, 6.396, 12.763], [7.447, 10.14, 6.819], [1.589, 7.577, 16.93], [6.78, 5.011, 13.072], [1.68, 0.444, 10.631], [2.703, 2.948, 12.644], [2.171, 5.043, 9.866], [3.98, 4.497, 8.297], [5.157, 0.792, 7.65], [3.325, 4.438, 12.76], [7.877, 10.182, 11.601], [3.126, 1.159, 10.531], [7.414, 4.981, 6.756], [8.408, 8.875, 10.658], [8.774, 7.346, 11.144], [8.391, 6.504, 18.412], [9.008, 10.141, 17.408], [8.285, 1.048, 18.496], [8.364, 4.634, 17.865], [1.482, 9.617, 12.757], [1.144, 4.709, 17.623], [10.204, 7.441, 18.892], [2.616, 7.581, 13.937], [6.696, 2.607, 18.895], [10.144, 1.993, 18.914], [3.186, 9.332, 22.644], [8.786, 7.307, 16.67], [3.184, 2.647, 21.119], [3.573, 1.329, 15.377], [6.683, 7.896, 21.124], [1.577, 6.387, 18.532], [4.934, 6.493, 20.638], [2.683, 9.92, 15.141], [10.185, 9.328, 22.649], [8.434, 9.015, 20.832], [3.183, 1.271, 22.591], [4.568, 7.886, 16.846], [3.404, 5.357, 18.614], [4.936, -0.018, 22.216], [3.059, 9.148, 17.327], [6.73, 3.715, 17.231], [3.184, 6.522, 22.594], [1.434, 9.015, 20.829], [1.437, 6.494, 20.638], [4.475, 0.093, 16.748], [1.434, 3.765, 20.826], [6.684, 2.648, 21.119], [8.435, -0.019, 22.217], [3.182, 4.08, 22.645], [8.433, 6.495, 20.638], [3.342, 4.898, 15.613], [4.933, 1.244, 20.635], [8.435, 5.231, 22.218], [1.437, 1.243, 20.633], [10.184, 2.647, 21.118], [2.167, 2.035, 16.739], [6.686, 4.076, 22.648], [6.553, 0.083, 18.558], [4.934, 5.231, 22.22], [8.436, 1.243, 20.634], [10.271, 8.675, 16.83], [1.435, 5.231, 22.216], [10.185, 6.518, 22.592], [1.509, 1.239, 18.513], [4.935, 3.766, 20.831], [6.731, 7.506, 18.97], [10.184, 7.897, 21.123], [3.137, 7.832, 19.012], [4.938, 9.018, 20.827], [10.184, 1.267, 22.587], [5.798, 5.4, 17.276], [3.186, 7.898, 21.122], [4.875, 1.163, 18.465], [1.435, -0.018, 22.215], [5.354, 1.55, 14.436], [4.912, 6.736, 18.405], [1.131, 10.032, 17.596], [6.684, 9.325, 22.653], [3.237, 0.005, 18.871], [10.185, 4.078, 22.646], [3.142, 2.571, 19.03], [3.676, 5.877, 14.021], [7.451, 2.178, 16.07], [2.974, 3.903, 17.308], [6.686, 1.266, 22.586], [8.435, 3.766, 20.829], [6.682, 6.517, 22.594], [10.307, 5.282, 15.135], [7.815, 1.428, 13.522], [10.789, 8.797, 14.927], [6.661, 9.184, 16.073], [5.446, 9.535, 12.605], [1.529, 7.428, 11.074]]}, "run_times": ["melt and quench of 2 cells with the learned potential PET-MAD, 64 runs (150 atoms): 1,851 to 4,333 s each on 4 vCPUs (AMD EPYC, Intel Xeon).", "r²SCAN relaxation, 127 runs (150 atoms): 107 to 1,980 s each on 16 vCPUs (AMD EPYC, Intel Xeon).", "HSE06 single point, 4 runs (150 atoms): 478 to 861 s each on 16 vCPUs (AMD EPYC, Intel Xeon)."]}